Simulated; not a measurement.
{"formula": "SiC", "space_group": "P6_3mc", "property": "thermal expansion", "method": {"name": "the quasi-harmonic approximation to first order (Grüneisen's relation), by finite displacements in r²SCAN", "program": "The DFT code for the forces and stresses, with our own scripts for the phonons and their sums", "known_error": "In our test of r²SCAN on 31 insulators without moments, mostly simple and all bonded in three dimensions, the mean coefficient near 300 K was typically 9% from the measured one, and nine in ten were within 20%, while the seven whose axes were compared, all uniaxial, were typically 1 × 10⁻⁶/K off along an axis and 4 at worst, which a crystal that expands more may exceed."}, "notes": ["The phonons are frozen waves at 2 special wavevectors, in supercells of up to 48 atoms, with the crystal pulled and pushed by up to 0.8%.", "The modes and the stiffness are kept as at 0 K, so above 300 K a real crystal's coefficient usually rises further than these do.", "The full quasi-harmonic approximation, which lets the crystal soften as it swells, tends to overshoot in insulators. Here it takes each frequency as a straight line in the strain, which raised its value by 1 to 8% in our test on seven cubic crystals.", "In our test, a finer set of wavevectors typically moved the Grüneisen parameter of a group of modes by under 0.1, but by up to 0.4, and its mean frequency by up to 6%.", "Left out are defects, melting and other changes of phase, and any anharmonicity beyond the modes' shift with strain.", "A mean coefficient is over the directions, and at one temperature unless a range is named. The bulk moduli are Reuss's bound. Those at 0 and 300 K are the static lattice's at those temperatures' volumes, so they have only the softening that comes from swelling. The modes are grouped by frequency, and their Grüneisen parameters are weighted by heat capacity. Those, the thermal pressures and any compliances are at the volume of 0 K with zero-point motion, and the mean coefficient is the thermal pressure over three times the modulus there.", "The remaining notes are on the crystal's structure and ground state.", "The gap in r²SCAN is typically 20 to 30% too narrow, by our tests."], "caution": "The crystal's structure or ground state is in some doubt; see the notes after the results.", "values": {"mean_linear_expansion_at_300_K_1e-6_per_K": 2.5, "expansion_by_axis_at_300_K_1e-6_per_K": {"a": 2.5, "b": 2.5, "c": 2.4}, "thermal_pressure_by_axis_at_300_K_MPa_per_K": {"a": 1.7, "b": 1.7, "c": 1.6}, "compliances_at_0_K_per_TPa": {"S11 + S12": 1.64, "S13": -0.14, "S33": 1.8}, "mean_linear_expansion_by_temperature_1e-6_per_K": {"100 K": 0.2, "200 K": 1.2, "300 K": 2.5, "400 K": 3.4, "500 K": 4.0, "700 K": 4.7, "1000 K": 5.1, "1300 K": 5.2}, "mean_linear_expansion_from_300_to_1000_K_1e-6_per_K": 4.3, "fully_quasi_harmonic_expansion_at_300_K_1e-6_per_K": 2.5, "mean_gruneisen_parameter_at_300_K": 0.77, "mean_frequency_by_third_of_the_modes_cm-1": {"lowest": 339, "middle": 631, "highest": 828}, "gruneisen_parameter_by_third_of_the_modes": {"lowest": 0.4, "middle": 1.0, "highest": 1.2}, "part_of_mean_expansion_by_third_of_the_modes_1e-6_per_K": {"lowest": 0.7, "middle": 1.0, "highest": 0.8}, "thermal_pressure_at_300_K_MPa_per_K": 1.6, "zero_point_swelling_percent_of_volume": 0.81, "volume_at_300_K_Å3_per_atom": 10.42, "density_at_300_K_g_per_cm3": 3.19, "static_bulk_modulus_GPa": 228, "bulk_modulus_at_0_K_GPa": 222, "bulk_modulus_at_300_K_GPa": 221, "heat_capacity_at_constant_pressure_at_300_K_J_per_K_mol_atoms": 13.4, "specific_heat_at_300_K_J_per_g_K": 0.669}, "measured": ["The measured heat capacity is 13.35 J/(K·mol of atoms), at 298.15 K, from a thermochemical table (quoted by the CRC Handbook of Chemistry and Physics, 2000).", "The measured linear thermal expansion is 2.25 × 10⁻⁶/K, along c, at 300 K, by capacitive dilatometry, on a single crystal (Neumeier et al., Journal of Physics and Chemistry of Solids, 2024).", "The measured linear thermal expansion is 2.25 × 10⁻⁶/K, in the basal plane, at 300 K, by capacitive dilatometry, on a single crystal (Neumeier et al., Journal of Physics and Chemistry of Solids, 2024).", "Measured on SiC (phase not stated): Grüneisen parameter 0.76 (300 K).", "Measured on SiC (phase not stated): Grüneisen parameter 0.76 (high-temperature value, thermal expansion).", "Measured: bulk modulus 230.2 GPa (6H, pressure derivative fixed at 4, XRD).", "Measured: density 3.21 g/cm³ (6H).", "Measured: density 3.217 g/cm³ (6H, X-ray).", "Measured: density 3.2 g/cm³ (α (6H)).", "Measured: heat capacity 26.8 J/(mol K), or 13.4 J/(K·mol of atoms) (6H, 300 K).", "Measured: heat capacity 27.6 J/(mol K), or 13.8 J/(K·mol of atoms) (α (6H), single crystal).", "Measured: heat capacity 27.6 J/(mol K) (α (6H), single crystal).", "Measured: linear thermal expansion coefficient 4.7 10⁻⁶/K (6H).", "Measured: linear thermal expansion coefficient 4.5 10⁻⁶/K (6H, in the basal plane, 300 to 1350 K).", "Measured: linear thermal expansion coefficient 4.7 10⁻⁶/K (6H, along c).", "Measured: linear thermal expansion coefficient 4.5 10⁻⁶/K (6H).", "Measured: linear thermal expansion coefficient 4.3 10⁻⁶/K (6H, in the basal plane).", "Measured: linear thermal expansion coefficient 4.68 10⁻⁶/K (6H, along c).", "Measured: volume 10.36 Å³/atom (6-layer polytype, diffraction)."], "structure": {"cell": {"a": 3.079, "c": 15.106}, "sites": [["Si", "2a", 0, 0, 0], ["Si", "2b", "1/3", "2/3", 0.1668], ["Si", "2b", "1/3", "2/3", 0.8333], ["C", "2a", 0, 0, 0.3746], ["C", "2b", "1/3", "2/3", 0.0418], ["C", "2b", "1/3", "2/3", 0.7083]], "relaxed_in": "r²SCAN", "starting_structure": "a measured one from the Crystallography Open Database"}, "ground_state": {"method": "r²SCAN", "program": "dft", "energy_above_hull_meV_per_atom": 0, "magnetic_order": "none"}, "notes_on_the_results": {"notes": ["The wavevectors were chosen by the learned potentials PET-OMAD and PET-MAD, which give 2.5 and 2.6 × 10⁻⁶/K for the mean coefficient, on structures that the potentials relaxed and DFT didn't. In our tests such a set typically missed a denser one's mean coefficient by 1%, and one time in ten by 4%, and an axis by three times as much.", "No mode at these wavevectors has a negative Grüneisen parameter.", "In DFT the crystal passes our test of stability at the wavevectors that give these numbers, near the volume that zero-point motion gives it. It is stable throughout the zone in the learned potentials PET-OMAD, PET-MAD and PET-OMat, on structures that the potentials relaxed and DFT didn't.", "A separate calculation of its harmonic spectrum, by frozen waves, found no imaginary mode at its own wavevectors.", "The remaining notes are on the crystal's structure and ground state.", "One structure of this formula that might lie lower, SiC (a second form in space group R3m, with 98 atoms in its primitive cell), went uncalculated, so the energy above the hull may be too low."]}, "run_times": {"this_property": ["The learned potential PET-OMAD, relaxation, and quasi-harmonic phonons in supercells (12-atom unit cell): 2.5 min on 4 vCPUs (AMD EPYC).", "The learned potential PET-MAD, relaxation, and quasi-harmonic phonons in supercells (12-atom unit cell): 3.4 min on 4 vCPUs (AMD EPYC).", "The learned potential PET-OMat, relaxation, and quasi-harmonic phonons in supercells (12-atom unit cell): 1.8 min on 4 vCPUs (Intel Xeon).", "r²SCAN single point, 20 runs (12 atoms, 200 k-points): 3 to 7 s each on 4 vCPUs (AMD EPYC), summing to 99 s.", "r²SCAN single point, 84 runs (48 atoms): from 13 s to 70 s (both of those: 40 k-points) on 16 vCPUs, summing to 29 min.", "Together these used 8.3 vCPU-hours."]}}